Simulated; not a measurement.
{"formula": "KCdAu3(CN)6", "space_group": "P312", "property": "effective masses", "method": {"name": "r²SCAN without spin–orbit coupling or phonons, as the bare bands' conductivity masses, averaged over each edge's carriers at 300 K", "program": "The DFT code and BoltzTraP2 26.3.1", "known_error": "In our tests against HSE06 with spin–orbit coupling, r²SCAN's mean masses were 8% off for the electrons of 12 semiconductors and 13% off for the holes of nine, which were mostly too light."}, "notes": ["A carrier's mass is the harmonic mean over directions.", "The distance to the next band is the least at one k-point, among the states within 0.1 eV of the edge.", "Spin–orbit coupling on its heavy atoms can change the masses markedly.", "Spin–orbit coupling splits a degenerate valence top, and can make the holes' density-of-states mass lighter.", "The remaining notes are on the crystal's structure and ground state.", "The gap in r²SCAN is typically 20 to 30% too narrow, by our tests.", "With spin–orbit coupling a gap in r²SCAN is usually too narrow, so it needn't be nearer the real one than the gap without."], "structure": {"cell": {"a": 6.833, "c": 8.27}, "sites": [["K", "1a", 0, 0, 0], ["Cd", "1c", "1/3", "2/3", 0], ["Au", "3k", 0.8296, 0.1704, 0.5], ["C", "6l", 0.3366, 0.0257, 0.2921], ["N", "6l", 0.0633, 0.392, 0.1707]], "relaxed_in": "r²SCAN", "starting_structure": "a measured one from the Crystallography Open Database"}, "values": {"electron_mass_mₑ": 0.4, "electron_masses_by_direction_mₑ": {"in the ab plane": 0.28, "along c": 2.3}, "electron_density_of_states_mass_mₑ": 0.53, "effective_density_of_conduction_states_at_300_K_per_cm3": 9.8e+18, "conduction_bottom_at": "Γ", "distance_to_the_next_conduction_band_eV": 1.12, "hole_mass_mₑ": 1.5, "hole_masses_by_direction_mₑ": {"in the ab plane": 1.0, "along c": 9.9}, "hole_density_of_states_mass_mₑ": 2.9, "effective_density_of_valence_states_at_300_K_per_cm3": 1.2e+20, "valence_top_at": "Γ", "distance_to_the_next_valence_band_eV": 0.0}, "ground_state": {"method": "r²SCAN", "program": "dft", "energy_above_hull_meV_per_atom": 248, "magnetic_order": "none"}, "notes_on_the_results": {"notes": ["Two bands meet at the valence top, to within 5 meV."]}, "run_times": {"this_property": ["r²SCAN single point with band energies, 2 runs (17 atoms, 48 k-points): 15 s (bands at 1 k-point) and 21 s (bands at 27 k-points) on 4 vCPUs (AMD EPYC).", "r²SCAN single point with band energies, 5 runs (17 atoms, 48 k-points): from 11 s (bands at 80 k-points) to 29 s (bands at 320 k-points) on 16 vCPUs (AMD EPYC), summing to 96 s.", "BoltzTraP2, band interpolation and Boltzmann transport (17 atoms, 3 bands, 267 irreducible k-points): 9 s on 4 vCPUs (Intel Xeon).", "Together these used 29 vCPU-minutes."]}}